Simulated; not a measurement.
{"formula": "Zr2Au3", "space_group": "P4/nmm", "property": "magnetic moments under pressure", "method": {"name": "r²SCAN, from cells of slightly less and more volume with the shape and atoms relaxed, at 0 K", "program": "dft", "known_error": "In our tests of r²SCAN on three strongly magnetic metals, the net moment's fall with pressure was within 12% of the measured one in two of them, but three times too small in YFe₂, and in 29 crystals whose d ln m/d ln V was 1 or more, another meta-GGA found no magnetic order in half, and typically differed by a factor of two in the rest."}, "notes": ["The values leave out spin–orbit coupling."], "caution": "The crystal's structure or ground state is in some doubt; see the notes after the results.", "structure": {"origin_choice": 2, "cell": {"a": 3.56, "c": 15.168}, "sites": [["Zr", "2c", 0.25, 0.25, 0.0629], ["Zr", "2c", 0.25, 0.25, 0.6464], ["Au", "2c", 0.25, 0.25, 0.258], ["Au", "2c", 0.25, 0.25, 0.4526], ["Au", "2c", 0.25, 0.25, 0.8432]], "relaxed_in": "r²SCAN", "starting_structure": "a calculated one, made by putting other elements into a structure from the Materials Project or the Crystallography Open Database and relaxing it with the learned potential PET-OMat"}, "values": {"log_moment_slope_with_log_volume": 1.82, "hydrostatic_bulk_modulus_GPa": 150}, "ground_state": {"method": "r²SCAN", "program": "dft", "energy_above_hull_meV_per_atom": 20, "magnetic_order": "ferromagnetic", "kind_of_order_is_decided_in_this_method": false}, "notes_on_the_results": {"notes": ["With 2% less and more volume (steps of 0.02 in ln V), and the shape and atoms relaxed, in the same magnetic order, the pressure changes by +3.13 and −2.85 GPa, which is a bulk modulus of 150 GPa. Each 1% of volume changes a by 0.36% and c by 0.28%.", "The integral of the spin density's size, which is 0.06 μB per atom, changes by −3.21% when squeezed and by +4.06% when stretched, so d ln m/d ln V is 1.82. The net moment changes by −0.006 and +0.008 μB per formula unit.", "The remaining notes are on the crystal's structure and ground state.", "The magnetic order is undecided, since the lowest states are too close to rank with confidence. DFT often gives a metal weak moments that the real one lacks, so this one's may not be real."]}, "run_times": {"this_property": ["r²SCAN relaxation in a fixed cell, 5 runs (10 atoms, 484 k-points, spin-polarised): from 11 s (1 step) to 57 s (3 steps) on 16 vCPUs, summing to 2.1 min."]}}